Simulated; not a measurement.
{"property": "adsorption energy", "adsorbate": "SiF4", "adsorbate_name": "silicon tetrafluoride", "adsorbate_formula": "F4Si", "surface": "bare rutile TiO₂(110)", "series": ["Adsorption of the compounds SiX4 on bare rutile TiO₂(110), changing the ligands", "Adsorption of SiF4 on rutile TiO₂(110), changing how the surface is ended"], "definition": "The energy of the slab with one adsorbate, less those of the relaxed clean slab and the free adsorbate, so that a negative one means binding. It has no zero-point, thermal or spin–orbit term.", "method": "Plane-wave PAW DFT, with a dipole correction and Gaussian smearing of 0.01 eV, extrapolated to none. r²SCAN+rVV10 relaxed the slabs at a cutoff of 570 eV with a shifted 2×2 mesh. rev-vdW-DF2, RPBE-D3, HSE06-D3 and ωB97M-V are self-consistent single points on those structures, at 510 eV (570 for ωB97M-V). D3 is the dftd3 library's, with zero damping for RPBE and Becke–Johnson damping for HSE06. The free adsorbate is in a box, at Γ. The DFT code's cutoffs are the middle of a smooth edge, and its single points have its search for lower electronic states. The slab's runs have no spin, and that with the adsorbate was tested for a magnetic state.", "slab": "The slab was cut from the bulk crystal, with 3 trilayers, of which the lowest is held. Its back has split water, which stands in for the crystal below. Its cell has 78 O, 12 H and 36 Ti, and one adsorbate on one side, which is 0.87 per nm².", "search": "The learned potential PET-MAD with D3 and another learned potential proposed poses from 208 starts and 48 further moves. DFT took a few steps in 11 trials, and went on to relax 5. The search was for the whole molecule, and didn't look for its reactions, whose products may lie much lower. Starts were put in contact, so a barrier may lie between the gas and a structure here.", "known_errors": "Against 25 measured energies of small molecules on bare MgO, TiO₂ and ZnO, r²SCAN+rVV10 passed our check. It missed them by 0.12 eV on average (20% of their mean), always binding too strongly, and changes between like cases by 0.08 eV (23%). The other methods' errors in the energies were 9% in rev-vdW-DF2, 17% in RPBE-D3, 24% in HSE06-D3 and 19% in ωB97M-V. None of those adsorbates had F or Si, so this case counts as unchecked. In 76 adsorptions of molecules on silicon and, less often, its oxide and nitride, mostly weak ones, the mean differences from our values corrected to CCSD(T) were 8% (0.05 eV) for r²SCAN+rVV10, 10% for rev-vdW-DF2, 12% for ωB97M-V, 15% for RPBE-D3 and 17% for HSE06-D3. In 70 random cases, two searches that were at least as thorough as this one differed by over 0.05 eV in five (by up to 1.2 eV, or about 50%), and in a sixth only one of them found a minimum with the molecule whole. So a lower structure is missed in a few per cent or more. In 25 cases, 1.3 to 2 times the area moved the energy by 0.02 eV on average (1%), and 0.19 at most. In 27 cases on nine crystalline faces, a slab half as thick again moved it by 0.01 eV on average (1%) and 0.08 at most, but on rutile TiO₂(110) the thickness moved it by up to 0.3 eV (12%).", "notes": ["Binding on this face swings with the number of layers. On the bare slab, split water is bound about 0.1 eV (8%) more strongly than the mean for six and seven layers, and NH₃ within 2% of it. The slab's highest filled level lies in its lower half, about 0.3 eV inside the upper half's gap."], "adsorption_energy_eV": {"r²SCAN+rVV10": -0.71, "rev-vdW-DF2": -0.48, "RPBE-D3": -0.41, "HSE06-D3": -0.66, "ωB97M-V": -0.69}, "agreement": "The 5 functionals agree on the sign. They span 0.30 eV, or 42% of r²SCAN+rVV10's value.", "lower_product_from_another_start": {"about": "So in r²SCAN+rVV10 the whole adsorbate is at best metastable. The barrier to this wasn't calculated and may be high, and other products may lie lower.", "binding": "It is split into F3Si (bonded to the surface's O and Ti) and F (bonded to the surface's Ti). Within the adsorbate 1 Si–F bond opened.", "energy_from_the_same_zero_eV": {"r²SCAN+rVV10": -1.63, "rev-vdW-DF2": -1.33, "RPBE-D3": -1.2, "HSE06-D3": -1.64, "ωB97M-V": -1.71}}, "log10_of_the_desorption_rate_per_s": {"about": "Only an estimate, which takes the binding energy for the barrier. Its prefactor of 1e16 per second is assumed, and could be off by two or three powers of ten. Each 0.1 eV of error in the energy is about another, and r²SCAN+rVV10 mostly binds too strongly, so the true rate is probably higher, and may lie outside the range. A reaction may come first.", "150 °C": {"r²SCAN+rVV10": 8, "range_over_the_functionals": [8, 11]}, "300 °C": {"r²SCAN+rVV10": 10, "range_over_the_functionals": [10, 12]}}, "in_r²SCAN+rVV10": {"geometry": {"about": "A bond here is a distance within 0.4 Å of the sum of two covalent radii, or 0.3 Å with H.", "binding": "2 of its F are each bonded to 1 Ti of the surface.", "bonds_to_the_surface": {"adsorbate F (which had bonds to 1 Si) to surface Ti (which had bonds to 5 O)": {"ang": [2.44, 2.44], "bond_index_ICOBI": [0.09, 0.09]}}, "height_of_its_lowest_F_over_the_outermost_O_ang": 1.02, "its_most_changed_bonds_free_and_adsorbed_ang": {"Si–F": [[1.559, 1.578], [1.559, 1.578], [1.559, 1.547], [1.559, 1.55]]}, "largest_move_in_the_slab_but_for_H_ang": {"O": 0.06}, "shortest_distance_to_its_periodic_images_ang": 9.02}, "parts_of_the_energy_eV": {"straining_the_slab": 0.03, "straining_the_adsorbate": 0.02, "joining_the_two_in_those_shapes": -0.76}, "rVV10's_term_within_the_whole_eV": -0.28, "bader_charges_e": {"net_on_the_adsorbate's_atoms": 0.0, "at_its_closest_bonds_before_and_after": {"adsorbate F (which had bonds to 1 Si)": [-0.85, -0.86], "surface Ti (which had bonds to 5 O)": [2.33, 2.34]}}, "dipole_of_the_free_adsorbate_debye": 0.0, "shift_of_the_vacuum_level_on_adsorption_eV": -0.37, "vibrations": {"about": "Harmonic and unscaled. The slab is fixed but for atoms bonded to the adsorbate (unless 6.5 or more times as heavy as their partner), so some modes are partly the slab's. The zero-point change is with all of it fixed. The adsorbed list has only modes with over 12% of their kinetic energy on the adsorbate. Modes against the surface are rough, and those under 100 cm⁻¹ aren't listed.", "free_per_cm": [1028, 1026, 1025, 790, 381, 380, 380, 260, 259], "adsorbed_per_cm": [1059, 1013, 948, 775, 392, 370, 365, 277, 263, 150], "change_of_zero_point_energy_on_adsorption_eV": 0.02}, "other_relaxed_structures": [{"binding": "1 of its F is bonded to 1 Ti of the surface.", "closest_bonds": ["adsorbate F (which had bonds to 1 Si) to surface Ti (which had bonds to 5 O), 2.37 Å"], "energy_from_the_same_zero_eV": -0.53}], "structure": {"about": "In Å, from the slab's nearest atom, with z along the outward normal.", "cell_ang": [[10.972, 0.0, 0.0], [3.312, 10.46, 0.0], [0.0, 0.0, 27.0]], "adsorbate": ["Si -1.34 -0.67 3.32", "F -2.20 0.49 3.87", "F -2.24 -1.63 2.43", "F -0.16 -0.11 2.43", "F -0.73 -1.51 4.47"], "nearest_atoms_of_the_slab": ["Ti 0.00 0.00 0.00", "Ti -2.39 -1.75 0.00", "O -1.92 0.11 0.27", "O -0.47 -1.87 0.24", "O 0.47 1.86 0.29", "O -4.31 -1.64 0.29", "O 1.92 -0.11 0.28", "O -2.87 -3.61 0.28", "O -1.91 2.59 1.41", "O -4.28 0.85 1.41", "O 1.89 -2.60 1.42", "O -0.48 -4.34 1.42", "Ti -3.12 1.75 0.34"]}}, "orbital_levels_from_the_vacuum_eV": {"about": "A thin slab's edges differ from a thick crystal's, and may be those of either face. An empty level within 1.2 eV of the vacuum is left out.", "r²SCAN+rVV10": {"clean_slab_over_the_whole_zone": {"highest_filled": -7.53, "lowest_empty": -5.3}, "free_adsorbate": {"highest_filled": -11.15}, "clean_slab_on_the_mesh": {"highest_filled": -7.59, "lowest_empty": -5.22}, "with_the_adsorbate_on_the_mesh": {"highest_filled": -7.22, "lowest_empty": -4.84, "shares_of_those_on_the_adsorbate": [0.0, 0.0]}}, "HSE06": {"clean_slab_over_the_whole_zone": {"highest_filled": -8.26, "lowest_empty": -4.88}, "free_adsorbate": {"highest_filled": -12.4}, "clean_slab_on_the_mesh": {"highest_filled": -8.33, "lowest_empty": -4.82}, "with_the_adsorbate_on_the_mesh": {"highest_filled": -7.97, "lowest_empty": -4.45, "shares_of_those_on_the_adsorbate": [0.0, 0.0]}}}, "runs_below": "They are those on the slab with its adsorbate, and any that ran out of memory. The references' had like inputs, and are left out with their warnings. The first steps were stopped after six on purpose, which the DFT code can call a failure.", "run_times": ["relaxations with a learned potential, and not DFT (131 atoms): 26 s on one shared H100.", "search for poses with the learned potential PET-MAD-S 1.6.0 and D3 (131 atoms): 1,211 s on 16 vCPUs (AMD EPYC).", "r²SCAN+rVV10 first steps from several poses in the DFT code, 4 runs (131 atoms): 167 to 1,092 s each on 8 vCPUs (AMD EPYC, Intel Xeon).", "r²SCAN+rVV10 relaxation, 5 runs (131 atoms): 136 to 480 s each on 8 vCPUs (AMD EPYC).", "r²SCAN+rVV10 forces at displaced structures, for vibrations, in the DFT code (131 atoms): 8,186 s on 8 vCPUs (Intel Xeon).", "r²SCAN+rVV10 single point, 3 runs (131 atoms): 326 to 465 s each on 16 vCPUs (AMD EPYC, Intel Xeon).", "rev-vdW-DF2 and RPBE single points, 2 runs (131 atoms): 182 to 232 s each on 8 vCPUs (Intel Xeon).", "run in the DFT code that needed more memory, 4 runs: 694 to 2,763 s each on 8 vCPUs (AMD EPYC, Intel Xeon).", "HSE06 single point, 2 runs (131 atoms): 1,073 to 1,624 s each on 16 vCPUs (AMD EPYC, Intel Xeon).", "ωB97M-V single point, 2 runs (131 atoms): 2,954 to 4,973 s each on 16 vCPUs (AMD EPYC, Intel Xeon)."]}